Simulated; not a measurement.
{"material": "ZnO with Ca on 33.3% of the cation sites, stress-free", "wanted": "its permittivity, stiffness and piezoelectric constants", "series": ["ZnO with 16 X on cation sites, in a cell of 48 formula units, stress-free: the element X changes", "ZnO with n Ca on cation sites, in a cell of 48 formula units, stress-free: the number n changes"], "method": "Plane-wave PAW DFT in our DFT code, at 0 K, in a neutral periodic cell of 48 formula units, Zn32Ca16O48, with a smooth cutoff centred at 570 eV (510 in HSE06). Structures were searched with the learned potential PET-MAD, and relaxed on the forces of r²SCAN+rVV10. The cations are in one fixed quasi-random arrangement. The cell's a and c are relaxed, and it keeps its hexagonal shape. Values in r²SCAN, PBEsol, LDA and HSE06 are each relaxed again in that functional, on its own lattice. Gaps are between the last filled and the first empty level on four k-points that include Γ, after a search for lower electronic states. Optical permittivities and Born charges are by perturbation theory, on k-points that our DFT code refines. The ions' harmonic response, the stiffness and the Berry phases are by finite differences on a shifted 2×2×2 k-mesh, and in HSE06 on those four points.", "definitions": "Permittivities are relative and at fixed strain, stiffnesses are at fixed field, and piezoelectric constants are the proper ones. All are those of one domain, with no part from moving walls, hopping defects or a change of phase. Axis 3 is c, from a cation to the anion that it bonds along c, and the tensors are averaged about it. d33f = e33/C33 and e31f = e31 − e33·C13/C33 are a clamped film's, kt² = e33²/(e33² + ε₀·ε33·C33), and the sound speed is the longitudinal one at open circuit. The effective polar frequency is that at which one vibration with all the Born charges' strength would give the ions' part of the permittivity. The shifts are means along axis 3, for a field or a strain along it, and linearity is tested only there. Coordinations are Hoppe's effective ones.", "known_errors": ["Mean errors of r²SCAN+rVV10 against measurements at room temperature, with marks that were set beforehand: undoped wurtzites' stiffness, 5% on 15 values (mark 10%); undoped wurtzites' piezoelectric constants, 17% on 6 values (mark 20%); undoped wurtzites' static permittivity, 8% on 5 values (mark 15%); d33 in wurtzite alloys other than AlScN, 57% on 4 values (mark 30%), which misses; their gain in d33, 37% on 6 changes with doping (mark 50%); wurtzites' optical permittivity, 12% on 11 values (mark 10%) and 37% on 5 changes with doping (mark 50%), which misses.", "For ZnO and its alloys alone, the sizes were off by these amounts: static permittivity +12 to +18% (2 values); constants e +9 to +43% (3 values); constants d +71 to +122% (2 values); stiffness −19 to +14% (5 values); optical permittivity +13 to +20% (7 values).", "Most alloys' measured values are films' or resonators', and laboratories differ by up to about half, so that error may not all be the method's. Strained films, GaN's piezoelectric constants and hosts other than AlN, GaN and ZnO weren't checked against measurements.", "Against denser k-meshes, in three alloys, the semilocal permittivities, stiffnesses and e33 moved by 0.2% at most, and the shears' e by under 2%.", "In 8 polar cells VASP, along our DFT code's patterns of shifts, differed on average by 12.6% in the ions' part of ε33, 1.2% in e33 and 0.3% in C33.", "In 12 nitride alloys, the standard deviation between two or three quasi-random arrangements was 0 to 8% in e33, 1 to 12% in d33f and 0 to 5% in ε33."], "phases": {"wurtzite": {"static_permittivity_33": {"r²SCAN+rVV10": 10.86, "r²SCAN": 10.99, "PBEsol": 11.45, "LDA": 10.87, "HSE06": 10.41}, "static_permittivity_11": {"r²SCAN+rVV10": 8.25, "r²SCAN": 8.35, "PBEsol": 8.93, "LDA": 8.48, "HSE06": 7.99}, "optical_permittivity_33": {"r²SCAN+rVV10": 3.83, "r²SCAN": 3.79, "PBEsol": 4.25, "LDA": 4.2, "HSE06": 3.45}, "optical_permittivity_11": {"r²SCAN+rVV10": 3.84, "r²SCAN": 3.8, "PBEsol": 4.22, "LDA": 4.18, "HSE06": 3.45}, "e33_C_per_m2": {"r²SCAN+rVV10": 1.89, "r²SCAN": 1.84, "PBEsol": 1.82, "LDA": 1.91, "HSE06": 1.75}, "e31_C_per_m2": {"r²SCAN+rVV10": -0.67, "r²SCAN": -0.65, "PBEsol": -0.62, "LDA": -0.66, "HSE06": -0.59}, "e15_C_per_m2": {"r²SCAN+rVV10": -0.42, "r²SCAN": -0.4, "PBEsol": -0.4, "LDA": -0.43, "HSE06": -0.37}, "d33_pm_per_V": {"r²SCAN+rVV10": 50.5, "r²SCAN": 46.1, "PBEsol": 46.6, "LDA": 49.2, "HSE06": 38.7}, "d31_pm_per_V": {"r²SCAN+rVV10": -20.9, "r²SCAN": -19.1, "PBEsol": -19.3, "LDA": -20.4, "HSE06": -15.7}, "d15_pm_per_V": {"r²SCAN+rVV10": -12.2, "r²SCAN": -11.6, "PBEsol": -12.4, "LDA": -12.5, "HSE06": -9.9}, "d33f_pm_per_V": {"r²SCAN+rVV10": 15.6, "r²SCAN": 15.26, "PBEsol": 15.46, "LDA": 15.0, "HSE06": 14.47}, "e31f_C_per_m2": {"r²SCAN+rVV10": -2.25, "r²SCAN": -2.14, "PBEsol": -2.09, "LDA": -2.26, "HSE06": -1.94}, "thickness_coupling_kt2_percent": {"r²SCAN+rVV10": 23.5, "r²SCAN": 22.4, "PBEsol": 21.7, "LDA": 22.9, "HSE06": 21.6}, "C33_GPa": {"r²SCAN+rVV10": 121, "r²SCAN": 121, "PBEsol": 118, "LDA": 127, "HSE06": 121}, "C11_GPa": {"r²SCAN+rVV10": 162, "r²SCAN": 161, "PBEsol": 158, "LDA": 171, "HSE06": 165}, "C12_GPa": {"r²SCAN+rVV10": 114, "r²SCAN": 109, "PBEsol": 105, "LDA": 118, "HSE06": 103}, "C13_GPa": {"r²SCAN+rVV10": 101, "r²SCAN": 98, "PBEsol": 95, "LDA": 107, "HSE06": 93}, "C44_GPa": {"r²SCAN+rVV10": 34, "r²SCAN": 35, "PBEsol": 33, "LDA": 34, "HSE06": 38}, "sound_speed_along_c_km_per_s": {"r²SCAN+rVV10": 5.87, "r²SCAN": 5.85, "PBEsol": 5.73, "LDA": 5.89, "HSE06": 5.86}, "gap_eV": {"r²SCAN+rVV10": 2.07, "r²SCAN": 2.11, "PBEsol": 1.62, "LDA": 1.71, "HSE06": 3.27}, "lattice_constants_A": {"r²SCAN+rVV10": [3.427, 5.187], "r²SCAN": [3.432, 5.226], "PBEsol": [3.416, 5.235], "LDA": [3.376, 5.152], "HSE06": [3.435, 5.271]}, "what_explains_them_in_r²SCAN+rVV10": {"c_over_a": 1.514, "mean_u": 0.401, "least_and_most_buckling_of_a_column_A": [0.27, 0.64], "volume_per_cation_site_A3": 26.37, "density_g_per_cm3": 4.593, "by_element": {"Zn": {"coordination": 4.0, "bond_A": 1.984, "bader_charge_e": 1.26, "born_charge_11_33_e": [2.04, 2.02], "shift_against_O_pm_per_MV_per_cm": 0.4, "shift_against_O_pm_per_percent_of_strain": 1.3}, "Ca": {"coordination": 4.1, "bond_A": 2.224, "bader_charge_e": 1.53, "born_charge_11_33_e": [2.23, 2.34], "shift_against_O_pm_per_MV_per_cm": 0.62, "shift_against_O_pm_per_percent_of_strain": 2.78}, "O": {"coordination": 3.7, "bond_A": 2.032, "bader_charge_e": -1.35, "born_charge_11_33_e": [-2.1, -2.12]}}, "largest_shear_stress_that_the_held_shape_leaves_GPa": 0.3, "effective_polar_frequency_11_33_per_cm": [392, 314], "ions'_part_of_the_permittivity_33": {"linear": 7.03, "between fields of ±1 MV/cm": 7.04}, "with_the_ions_clamped": {"e33_C_per_m2": -0.49, "C33_GPa": 232}, "ions'_part_of_e33_C_per_m2": {"linear": 2.38, "between strains of ±0.5%": 2.38}}}}, "changes": {"from": "ZnO, stress-free", "the wurtzite phase's static permittivity along c": {"r²SCAN+rVV10": 1.34, "r²SCAN": 1.34, "PBEsol": 0.59, "LDA": 0.76, "HSE06": 1.37, "methods_agree_on_the_sign": "yes"}, "the wurtzite phase's e33, in C/m²": {"r²SCAN+rVV10": 0.56, "r²SCAN": 0.58, "PBEsol": 0.57, "LDA": 0.59, "HSE06": 0.59, "methods_agree_on_the_sign": "yes"}, "the wurtzite phase's d33 with its plane clamped, in pm/V": {"r²SCAN+rVV10": 9.65, "r²SCAN": 9.55, "PBEsol": 9.71, "LDA": 9.49, "HSE06": 9.17, "methods_agree_on_the_sign": "yes"}, "the wurtzite phase's thickness coupling kt², in %": {"r²SCAN+rVV10": 14.9, "r²SCAN": 14.6, "PBEsol": 14.8, "LDA": 15.4, "HSE06": 14.5, "methods_agree_on_the_sign": "yes"}, "the wurtzite phase's C33, in GPa": {"r²SCAN+rVV10": -102, "r²SCAN": -100, "PBEsol": -99, "LDA": -112, "HSE06": -98, "methods_agree_on_the_sign": "yes"}}, "r²SCAN+rVV10_structure_of_the_wurtzite_phase": {"cell_A": [[10.28, 0.0, 0.0], [0.0, 11.87, 0.0], [0.0, 0.0, 10.373]], "fractional_positions": {"Zn": "0.0024 0.0162 0.9973; 0.1713 0.2397 0.9986; 0.9983 0.1571 0.2502; 0.9908 0.0115 0.5042; 0.1469 0.2558 0.5014; 0.9927 0.1708 0.7531; 0.1672 0.4121 0.7567; 0.9884 0.6671 0.2605; 0.1560 0.9291 0.2616; 0.9885 0.4923 0.5177; 0.9943 0.6688 0.7397; 0.1589 0.9209 0.7489; 0.3327 0.1698 0.2707; 0.5104 0.4059 0.2696; 0.5145 0.2450 0.4986; 0.3403 0.4985 0.0142; 0.5004 0.7476 0.9960; 0.5180 0.9210 0.2627; 0.5108 0.7472 0.5082; 0.5056 0.9115 0.7447; 0.8315 0.2445 0.9972; 0.6750 0.1582 0.2632; 0.6792 0.9952 0.5079; 0.8315 0.2469 0.5072; 0.6738 0.1618 0.7469; 0.8297 0.4091 0.7502; 0.6561 0.4984 0.9974; 0.8427 0.9193 0.2602; 0.6827 0.5041 0.5066; 0.8261 0.7508 0.5115; 0.6721 0.6684 0.7504; 0.8437 0.9249 0.7425", "Ca": "0.1571 0.4055 0.2259; 0.9932 0.4929 0.9683; 0.1468 0.7623 0.0153; 0.1493 0.7555 0.4835; 0.3360 0.9993 0.0155; 0.5035 0.2631 0.0121; 0.3433 0.9981 0.4814; 0.3252 0.1624 0.7307; 0.5095 0.4186 0.7285; 0.3425 0.6745 0.2369; 0.3270 0.4911 0.4791; 0.3282 0.6709 0.7566; 0.6730 0.0007 0.9955; 0.8303 0.4077 0.2490; 0.8278 0.7587 0.9793; 0.6749 0.6695 0.2465", "O": "0.9991 0.9997 0.1909; 0.1683 0.2198 0.1926; 0.9907 0.1698 0.4421; 0.1342 0.4110 0.4401; 0.0015 0.0118 0.6941; 0.1418 0.2593 0.6926; 0.0009 0.1781 0.9452; 0.1859 0.4057 0.9633; 0.9906 0.5188 0.1828; 0.1501 0.7618 0.2360; 0.9698 0.6499 0.4537; 0.1460 0.9377 0.4471; 0.9981 0.4957 0.7163; 0.1472 0.7604 0.7006; 0.9974 0.6678 0.9260; 0.1551 0.9342 0.9395; 0.3403 0.0002 0.2394; 0.5050 0.2402 0.2296; 0.3284 0.1905 0.4645; 0.5256 0.4104 0.4638; 0.3346 0.9767 0.6975; 0.5172 0.2364 0.6887; 0.3316 0.1715 0.9445; 0.4929 0.4347 0.9398; 0.3500 0.4852 0.2185; 0.5122 0.7747 0.1837; 0.3471 0.6776 0.4560; 0.5306 0.9054 0.4507; 0.3142 0.4934 0.6929; 0.5168 0.7498 0.6982; 0.3315 0.6635 0.9856; 0.5011 0.9016 0.9343; 0.6776 0.9997 0.2117; 0.8346 0.2277 0.1896; 0.6747 0.1580 0.4540; 0.8312 0.4084 0.4635; 0.6717 0.9975 0.7013; 0.8323 0.2490 0.6976; 0.6738 0.1745 0.9359; 0.8059 0.4035 0.9449; 0.6498 0.4896 0.1891; 0.8507 0.7655 0.1944; 0.6707 0.6638 0.4595; 0.8398 0.9130 0.4543; 0.6934 0.5125 0.6959; 0.8315 0.7582 0.7053; 0.6514 0.6571 0.9451; 0.8560 0.9348 0.9298"}}, "run_times": ["one phase's search with PET-MAD, and its r²SCAN+rVV10 relaxations in our DFT code, 2 runs (96 atoms): 129 to 223 s each on 8 vCPUs (AMD EPYC, Intel Xeon).", "r²SCAN+rVV10 relaxations and responses to fields and strains, for 1 phase, in our DFT code (96 atoms): 4,492 s on 16 vCPUs (AMD EPYC).", "the phases relaxed again in r²SCAN, in our DFT code, with steps from PET-MAD (96 atoms): 70 s on 8 vCPUs (Intel Xeon).", "r²SCAN relaxations and responses to fields and strains, for 1 phase, in our DFT code (96 atoms): 3,106 s on 16 vCPUs (AMD EPYC).", "the phases relaxed again in PBEsol, in our DFT code, with steps from PET-MAD (96 atoms): 68 s on 8 vCPUs (Intel Xeon).", "PBEsol relaxations and responses to fields and strains, for 1 phase, in our DFT code (96 atoms): 2,392 s on 16 vCPUs (AMD EPYC).", "the phases relaxed again in LDA, in our DFT code, with steps from PET-MAD (96 atoms): 89 s on 8 vCPUs (AMD EPYC).", "LDA relaxations and responses to fields and strains, for 1 phase, in our DFT code (96 atoms): 1,691 s on 16 vCPUs (AMD EPYC).", "HSE06 relaxations and responses to fields and strains, for 1 phase, in our DFT code (96 atoms): 11,475 s on 16 vCPUs (Intel Xeon)."]}